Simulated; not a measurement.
{"formula": "RbKV2O6", "space_group": "C2/c", "property": "refractive index and optical absorption", "method": {"name": "r²SCAN by independent particles, moved to HSE06's gap, without excitons, local fields, phonons or spin–orbit coupling", "program": "dft", "known_error": "In our tests on 54 crystals with direct gaps over 1.2 eV, it missed the refractive index measured below the gap by 3% on average, while Abbe numbers were about a quarter too high, and absorption near the edge was often only half the measured."}, "notes": ["The onsets share the error of HSE06's gap. In our tests on 35 oxides of early transition metals to which it gave over 4 eV, HSE06's gap was always wider than the measured one, mostly an edge of absorption, by 1.0 eV on average.", "The remaining notes are on the crystal's structure and ground state.", "In a chromate or an alkali metal's vanadate, the gap in r²SCAN can be too wide, as four were by 15 to 23% in our tests."], "values": {"refractive_index_at_long_wavelengths": 1.8, "electronic_permittivity": 3.23, "refractive_index_at_589_nm": 1.84, "refractive_index_at_589_nm_by_polarisation": {"at 8° from c": 1.75, "along b": 1.86, "nearly perpendicular to the bc plane": 1.91}, "birefringence_at_long_wavelengths": 0.15, "birefringence_at_589_nm": 0.16, "abbe_number": 26, "onset_of_direct_absorption_at_1_per_μm_eV": 4.75, "onset_above_band_gap_eV": 0.1, "onset_of_direct_absorption_at_10_per_μm_eV": 4.9, "direct_absorption_at_589_nm_per_μm": 0, "efficiency_of_an_ideal_solar_cell_0.5_μm_thick_by_direct_absorption_percent": 0.0}, "structure": {"cell": {"a": 10.943, "b": 11.813, "c": 5.501, "beta": 93.19}, "sites": [["Rb", "4e", 0, 0.1073, 0.25], ["K", "4e", 0, 0.692, 0.25], ["V", "8f", 0.2132, 0.4204, 0.2747], ["O", "8f", 0.1374, 0.3063, 0.1937], ["O", "8f", 0.1385, 0.1034, 0.726], ["O", "8f", 0.1705, 0.4644, 0.5719]], "relaxed_in": "r²SCAN", "starting_structure": "a calculated one from the Alexandria database"}, "ground_state": {"method": "r²SCAN", "program": "dft", "energy_above_hull_meV_per_atom": 17, "magnetic_order": "none"}, "notes_on_the_results": {"notes": ["Every transition is moved up by 1.25 eV, which makes the least direct gap 4.75 eV, as in HSE06. The band gap in HSE06 is 4.65 eV, and without phonons nothing is absorbed between the two.", "The transition across r²SCAN's least direct gap, at Γ, is forbidden or nearly so: its Kane energy 2|p|²/m is under 0.01 eV. The first transition at that point whose mean Kane energy is 1 eV or more lies 0.84 eV higher.", "The polarisations' onsets lie close together: their spread, from where one reaches 1 per μm to where all do, is 0.05 eV.", "Up to 12 eV, the mean ε₂, smoothed by 0.1 eV, has 6 peaks, of which the lowest in energy and the most prominent are 4.0 at 6.0 eV, 3.5 at 8.1 eV, 4.4 at 8.9 eV and 3.1 at 10.4 eV."]}, "run_times": {"this_property": ["HSE06 single point with band energies (20 atoms, 16 k-points, bands at 1 k-point): 9 s on 16 vCPUs (AMD EPYC).", "r²SCAN single point with independent-particle optics (20 atoms, 54 k-points, 171 bands, k·p interpolation between the k-points): 2.3 min on 4 vCPUs (Intel Xeon).", "r²SCAN single point with independent-particle optics (20 atoms, 54 k-points, 1 k-point for the optics, 59 empty bands): 47 s on 4 vCPUs (Intel Xeon).", "Together these used 15 vCPU-minutes."]}}